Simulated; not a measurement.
{"formula": "Cs2PtF6", "space_group": "P-3m1", "property": "spin–orbit splittings at the band edges", "method": {"name": "r²SCAN with spin–orbit coupling", "program": "dft", "known_error": "In our tests on 11 semiconductors with no atom heavier than tellurium, r²SCAN's split-off energies were typically 5% under the measured ones (in Carrier and Wei, arXiv:cond-mat/0403409), while its gaps are usually too narrow, and its spin splittings have had only one test against measurement (Sakano et al., arXiv:1205.3005)."}, "notes": ["The bands, and so the gap, were made self-consistent with spin–orbit coupling, with no atom moved.", "The crystal has an inversion, which with time reversal keeps every level twofold, so no band's spins are split.", "Coordinates of k are in the reciprocal axes of the conventional cell.", "The remaining notes are on the crystal's structure and ground state.", "In our tests on compounds of Rh, Ir, Pd, Pt or Au with oxygen or a halogen, the gap in r²SCAN was typically 30 to 50% narrower than HSE06's, which may itself be too wide.", "With spin–orbit coupling a gap in r²SCAN is usually too narrow, so it needn't be nearer the real one than the gap without."], "values": {"r²SCAN_gap_without_the_coupling_eV": 3.27, "r²SCAN_gap_with_the_coupling_eV": 3.03, "valence_top_at": "near k = (0.46, 0.04, 0.5)", "conduction_bottom_at": "M", "valence_split_off_energy_eV": 0.68, "valence_spin_splitting_meV": 0, "valence_spin_splitting_coefficient_α_eV_Å": 0, "conduction_spin_splitting_meV": 0, "conduction_spin_splitting_coefficient_α_eV_Å": 0}, "structure": {"cell": {"a": 6.231, "c": 5.009}, "sites": [["Cs", "2d", "1/3", "2/3", 0.2944], ["Pt", "1a", 0, 0, 0], ["F", "6i", 0.1512, 0.8488, 0.7865]], "relaxed_in": "r²SCAN", "starting_structure": "a calculated one from the Materials Project"}, "ground_state": {"method": "r²SCAN", "program": "dft", "energy_above_hull_meV_per_atom": 0, "magnetic_order": "none"}, "notes_on_the_results": {"notes": ["Without the coupling, the valence edge at L has three levels within 227 meV. With it, the second pair of levels there lies 636 meV lower than the first, and the third 767 meV lower. That fits one threefold level which the crystal field has split, with a split-off energy of 683 meV, though the levels' orbitals weren't examined. The coupling has the reverse of its sign in p orbitals, so papers often give this energy a minus sign.", "Without the coupling, the conduction edge isn't a threefold level that lies clear of the other bands, so it gets no split-off energy."]}, "run_times": {"this_property": ["r²SCAN+SOC single point with band energies (9 atoms, 80 k-points, with a search for the band edges over many further k-points): 8 s on 16 vCPUs (AMD EPYC)."]}}